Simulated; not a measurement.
{"formula": "K4La3NpSe8", "space_group": "R-3m", "property": "magnetic ground state among collinear orders", "method": {"name": "r²SCAN+rVV10", "program": "dft", "known_error": "On compounds of Ce, Yb and the actinides in our tests, it told rightly whether a magnet has a net moment or is an antiferromagnet in 29 of 41, and gave moments to 30 of 43 that have no magnetic order."}, "notes": ["The moments are spins alone, and a site's is that within a sphere whose radius is about 0.4 of its atom's shortest bond.", "The values with spin–orbit coupling rest on a further run, with no atom moved and the spins started along c. All the others leave it out. A small change in an actinide's spin doesn't show that the coupling matters little.", "A partly filled 5f shell has several states in r²SCAN, and a calculation can end in one that is up to 0.1 eV per atom above the lowest, with another gap and another ranking of the magnetic orders.", "The moments on neptunium are the spins alone, without the orbital moment, which opposes the spin and is usually as large or larger. The real moments on neptunium, and their order, may be quite different, or they may vanish.", "r²SCAN puts the filled 5f levels of neptunium too high and the empty ones too low, so the real gap may be much wider than r²SCAN's.", "With spin–orbit coupling a gap in r²SCAN+rVV10 is usually too narrow, so it needn't be nearer the real one than the gap without."], "caution": "Some of these results are doubtful; see the notes after them.", "values": {"magnetic_order": "ferromagnetic", "kind_of_order_is_decided_in_this_method": false, "net_moment_μB_per_formula_unit": 4.0, "magnetisation_T": 0.093, "site_moments_μB": {"Np": 3.74}, "with_spin_orbit": {"sizes_of_spin_moments_μB": {"Np": 3.6}, "net_spin_moment_μB_per_formula_unit": 3.88}, "without_it_on_the_same_k_points": {"sizes_of_spin_moments_μB": {"Np": 3.74}, "net_spin_moment_μB_per_formula_unit": 4.0}, "list_of_orders": [{"order": "spins opposed in 2/3 of the Np–Np pairs at 8.78 Å and 2/3 at 9.08 Å", "energy_meV_per_magnetic_atom": -0.2}, {"order": "spins opposed in none of the Np–Np pairs at 8.78 Å and all at 9.08 Å", "energy_meV_per_magnetic_atom": 0.0}, {"order": "parallel spins", "energy_meV_per_magnetic_atom": 0}, {"order": "spins opposed in 2/3 of the Np–Np pairs at 8.78 Å and 1/3 at 9.08 Å", "energy_meV_per_magnetic_atom": 0.2}]}, "structure": {"cell": {"a": 8.78, "c": 22.6}, "sites": [["K", "3a", 0, 0, 0], ["K", "9e", 0.5, 0, 0], ["La", "9d", 0.5, 0, 0.5], ["Np", "3b", 0, 0, 0.5], ["Se", "6c", 0, 0, 0.239], ["Se", "18h", 0.1643, 0.8357, 0.5714]], "relaxed_in": "r²SCAN+rVV10", "starting_structure": "a calculated one from the Alexandria database"}, "ground_state": {"method": "r²SCAN+rVV10", "program": "dft", "energy_above_hull_meV_per_atom": 1}, "notes_on_the_results": {"notes": ["By their coarse meshes of k-points, the list's energies can be several meV off.", "The magnetic order is undecided, since the lowest states are too close to rank with confidence. One of them has opposed spins and no net moment, and the values are for another. The spins lie 8.8 Å or more apart and hardly couple, so they would be paramagnetic at all but the lowest temperatures.", "No state is clearly lower than this one, of those found from four collinear starts. The list's distances and energies, per Np, are from rougher runs with fewer k-points, on the structure relaxed from parallel spins. With the full k-points, and relaxed only where that promised a gain, the best other state lies 0.1 meV per Np lower. That is so slight that parallel spins are shown by convention. The gap depends on the order: in r²SCAN+rVV10 and on the same k-points, another state, with opposed spins and no net moment, has a gap that is 0.11 eV wider.", "A run with spin–orbit coupling can settle in several states, so it was started both afresh and from the saved density of a run without the coupling. The start from the density gives the values with the coupling, since it ended 333 meV per Np atom below the fresh start, which had a gap of 0.26 eV. These starts can't rule out a still lower state. Each run that read the density was on the DFT code, and its time includes a repeat of the run that saved it."]}}